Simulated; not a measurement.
{"formula": "K4PaPu3O12", "space_group": "I4/mmm", "property": "band gap", "method": {"name": "HSE06, without phonons or spin–orbit coupling", "program": "dft", "known_error": "We have no test on such magnets, and in our tests on four magnetic dioxides of actinides HSE06 missed the measured gap by 0.3 eV on average."}, "notes": ["Whether the gap is direct is left open, since the calculated cell is nearly 4 copies of a smaller one, whose bands it folds together.", "HSE06 with spin–orbit coupling isn't set up here for magnets.", "Spin–orbit coupling, which is left out, splits a partly filled f shell, and may change this gap markedly.", "The remaining notes are on the crystal's structure and ground state.", "Few compounds of Pa have been made, so a missing competing phase is likelier than usual.", "A partly filled 5f shell has several states in r²SCAN, and a calculation can end in one that is up to 0.1 eV per atom above the lowest, with another gap and another ranking of the magnetic orders. An order of the 5f electrons can distort a crystal far more here than it really does: in our tests it strained a cubic one by 3.5%.", "r²SCAN puts the filled 5f levels of plutonium too high and the empty ones too low, so the real gap may be much wider than r²SCAN's, as it was by 1.5 to 2 eV in our tests of three dioxides.", "The ground state's two gaps alone don't show whether spin–orbit coupling has inverted the bands.", "r²SCAN can choose the wrong magnetic order, or give one to a crystal that really has none."], "caution": "The crystal's structure or ground state is in some doubt; see the notes after the results.", "values": {"band_gap_eV": 2.4, "gap_type": null, "least_direct_gap_eV": null, "band_gap_with_spin_orbit_eV": null}, "structure": {"cell": {"a": 8.578, "c": 8.596}, "sites": [["K", "8f", 0.25, 0.25, 0.25], ["Pa", "2a", 0, 0, 0], ["Pu", "2b", 0, 0, 0.5], ["Pu", "4c", 0, 0.5, 0], ["O", "4d", 0, 0.5, 0.25], ["O", "4e", 0, 0, 0.2359], ["O", "8i", 0.2612, 0, 0], ["O", "8j", 0.2589, 0.5, 0]], "relaxed_in": "r²SCAN", "starting_structure": "a calculated one from the Alexandria database"}, "ground_state": {"method": "r²SCAN", "program": "dft", "energy_above_hull_meV_per_atom": 40, "band_gap_eV": 0.57, "band_gap_with_spin_orbit_eV": 0.32, "magnetic_order": "ferrimagnetic", "kind_of_order_is_decided_in_this_method": false}, "notes_on_the_results": {"notes": ["The remaining notes are on the crystal's structure and ground state.", "The crystal's relaxation began in space group Im-3m with 20 atoms in the primitive cell, and didn't keep that symmetry.", "The ground state's moments on plutonium are the spins alone, without the orbital moments that spin–orbit coupling brings. The real moments on plutonium, and their order, may be quite different, or they may vanish.", "The magnetic order is undecided, since most of the net moment is that of Pu spins, alone or in chains or layers, on which the other spins' couplings largely cancel, and no order was obtained that differs only in that these alternate."]}, "run_times": {"this_property": ["HSE06 single point with band energies, 2 runs (20 atoms, 3×3×3 k-mesh, bands at 5 k-points, spin-polarised): 3.3 to 4.4 min each on 16 vCPUs (Intel Xeon).", "PBEsol+U single point, 2 runs (20 atoms, 2×2×2 k-mesh, spin-polarised): 23 to 24 s each on 4 vCPUs (Intel Xeon).", "PBEsol+U search for the lowest filling of the orbitals (20 atoms, 2×2×2 k-mesh, spin-polarised, light settings): 1.7 min on 4 vCPUs (Intel Xeon).", "Together these used 2.2 vCPU-hours."]}}